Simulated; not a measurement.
{"step": "O–H + H′₂ → O–H′ + HH′", "site": "a dangling bond on O, backed by one Al", "place": "1.1 Å into the amorphous Al₂O₃ from interface 2, monolayer WSe₂ over amorphous Al₂O₃", "stack": "amorphous Al₂O₃ on monolayer WSe₂", "series": ["the step X–H + H′₂ → X–H′ + HH′ (X is the site's own atom), at the dangling bonds in a stack of amorphous Al₂O₃ on monolayer WSe₂"], "model": "The clean cell has 220 atoms and is 13.2 × 11.4 Å in the plane. It repeats 6 Å of monolayer WSe₂ and 13 Å of amorphous Al₂O₃, with no vacuum. The periodic stack alternates unstrained monolayer WSe₂ with amorphous Al₂O₃, whose outermost O atoms are 11 Å apart, across van der Waals gaps. The oxide's faces have 2.7 H atoms per nm², in six hydroxyl groups and one water molecule that is bound to Al. The oxide was melted and quenched alone, between flat walls, on the learned potential NEP89, and then annealed on the learned potential PET-MAD, while a restraint kept the film from polarising along the normal. This one was chosen from 8 that r²SCAN+rVV10 relaxed, by their energies, gaps, built-in fields and odd coordinations. r²SCAN+rVV10 aged it by keeping whichever of 126 local disturbances lowered it, and relaxed its atoms and its period. It is one model of many possible local structures.", "method": "Plane-wave PAW DFT in our DFT code, with waves that fade out about a cutoff of 510 eV and end at 561, the one k-point (¼, ¼, ¼) and 0.01 eV of Gaussian smearing. A model of springs sketched routes for this step, with its possible partners and the sides from which they meet. A learned potential followed those, and proposed 2 routes. The meta-GGA r²SCAN took a single point at each one's top, and relaxed the ends of each, with all atoms free in a fixed lattice. It ran a climbing-image nudged elastic band of five inner images on 1 of them. The screened hybrid HSE06 then relaxed that route's ends and band again. The values in the double range-separated hybrid HISS are single points on HSE06's structures. The values in the GGA RPBE are single points on r²SCAN's structures. In this stack r²SCAN has rVV10 and HSE06 has D3(BJ), and the others have no dispersion. The periodic images of each stage's fitted dipole are removed by this study's own model of layered dielectrics. In the model that corrects for periodic images, the sheet has its bulk crystal's permittivities over one layer's spacing, and a further 0.6 Å of vacuum, with smoothed edges, parts it from the insulator on each side. That width was fitted to the far atoms' potentials in 58 charged states of such stacks with glasses, and in five with h-BN. Every functional's start, top and end were solved with a search for lower electronic states. This is one step at one site of one model, and another mechanism can be lower. The energies have no vibrations, tunnelling or temperature.", "known_errors": "Against 10 measured activation energies of H₂'s reaction with dangling bonds and of the H's loss, with zero-point terms, HSE06 was 0.35 eV off on average (16% of their size). That missed our marks, but beat predicting no change between like cases. The others' mean misses were: HISS 0.36 eV (17%), r²SCAN 0.39 eV (18%). At the Si and Ge of a channel, its barriers counted from H₂ in the gas were on average 0.33 eV too low (21%), and its energies to free an H atom 0.48 eV too high (18%). Some of the measured barriers count from H₂ dissolved in the oxide, which could move that first error by 0.1 eV (6%) either way. Those are all in Si, SiGe, SiC or SiO₂, and no other material's, passivant's or step's energy was checked. In 162 cases drawn at random, a wider search from another seed found a top over 0.1 eV lower in r²SCAN for 11, by up to 1.05 eV (65% of its barrier). In 124 cases, VASP's r²SCAN barrier on the same structures differed by 0.01 eV on average (0.9%).", "conventions": "The reaction energy is the end's less the start's. Each is this route's own local minimum, with the reactants or the products side by side, and their lowest form can lie well under it. Atoms keep their numbers in the clean stack, but for added ones and the site's own H, which follow those, and z runs across the layers. Each near atom is given in one periodic image, so a bond may cross the cell's edge. An IAO charge is an atom's charge in our DFT code's intrinsic atomic orbitals.", "bonds_in_HSE06": {"broken": ["O161–H221", "H222–H223"], "formed": ["O161–H222", "H221–H223"]}, "barrier_eV": {"HSE06": 1.79, "HISS": 1.84, "r²SCAN": 1.89, "RPBE": 1.83}, "reverse_barrier_eV": {"HSE06": 1.79, "HISS": 1.84, "r²SCAN": 1.89, "RPBE": 1.82}, "reaction_energy_eV": {"HSE06": 0.0, "HISS": 0.0, "r²SCAN": 0.0, "RPBE": 0.01}, "eV over the neutral passivated site alone and H₂ in the gas": {"start": {"HSE06": -0.13, "HISS": 0.05, "r²SCAN": -0.04, "RPBE": 0.47}, "top": {"HSE06": 1.65, "HISS": 1.89, "r²SCAN": 1.84, "RPBE": 2.29}, "end": {"HSE06": -0.13, "HISS": 0.05, "r²SCAN": -0.04, "RPBE": 0.47}}, "agreement_of_the_functionals": {"spread_of_the_barrier": "0.10 eV, or 6% of HSE06's barrier", "all_give_the_reaction_energy_one_sign": false}, "paths": {"HSE06": {"distance_along_it_angstrom": [0.0, 2.48, 5.19, 8.57, 9.07, 10.08, 12.51], "uncorrected_energy_eV": [0.0, 0.33, 1.79, 0.37, 0.4, 0.42, 0.0], "lengths_angstrom": {"O161–H221": [0.99, 0.96, 0.97, 3.38, 3.21, 3.99, 3.83], "O161–H222": [3.64, 2.35, 0.97, 0.96, 0.96, 0.96, 0.99], "H221–H223": [4.74, 3.79, 2.42, 0.76, 0.75, 0.75, 0.75], "H222–H223": [0.75, 0.75, 2.77, 2.79, 3.13, 2.52, 4.58]}}, "r²SCAN": {"distance_along_it_angstrom": [0.0, 1.98, 5.25, 7.27, 9.42, 10.66, 12.72], "uncorrected_energy_eV": [0.0, 0.17, 1.89, 0.7, 0.38, 0.41, 0.0], "lengths_angstrom": {"O161–H221": [0.99, 0.98, 0.98, 2.27, 3.34, 3.42, 3.75], "O161–H222": [3.57, 2.95, 0.98, 0.96, 0.97, 0.96, 0.99], "H221–H223": [4.66, 4.38, 2.57, 0.75, 0.76, 0.76, 0.76], "H222–H223": [0.75, 0.75, 2.92, 3.03, 2.75, 2.76, 4.54]}}}, "hydrogen's_vibrations_in_r²SCAN": {"moving_atoms_with_all_others_held": ["H221", "H222", "H223"], "harmonic_modes_per_cm": {"start": [289, 307, 380, 608, 832, 892, 1182, 3110, 4214], "top": ["320i", 540, 662, 778, 847, 1544, 1641, 3347, 3401], "end": [288, 318, 381, 609, 834, 898, 1182, 3110, 4208]}, "zero_point_energy_to_add_eV": {"barrier": {"H": 0.059, "D": 0.041}, "reverse_barrier": {"H": 0.058, "D": 0.041}, "reaction_energy": {"H": 0.001, "D": 0.001}}}, "rates": {"about": "Estimates as (kT/h) exp(−barrier/kT), with any zero-point term above, and with no entropy or tunnelling. They are for atoms that already lie as at that end, so the supply of a reactant isn't in them. A barrier under 0.15 eV has none, nor has a path with no top between its ends, or an end that is held or that lies over a dip. The isotope ratio is from the harmonic partition functions of the modes above. An error of 0.1 eV is a factor of 18 at 125 °C, and of 6 at 400 °C.", "forward at 125 °C": {"log10_per_second": {"HSE06": -10.5, "HISS": -11.1, "r²SCAN": -11.8, "RPBE": -11.0}, "spread_in_decades": 1.3, "rate_over_that_with_D_for_every_moving_H": 1.0}, "forward at 400 °C": {"log10_per_second": {"HSE06": -0.7, "HISS": -1.1, "r²SCAN": -1.4, "RPBE": -1.0}, "spread_in_decades": 0.7, "rate_over_that_with_D_for_every_moving_H": 1.3}, "reverse at 125 °C": {"log10_per_second": {"HSE06": -10.5, "HISS": -11.1, "r²SCAN": -11.7, "RPBE": -10.9}, "spread_in_decades": 1.2, "rate_over_that_with_D_for_every_moving_H": 1.0}, "reverse at 400 °C": {"log10_per_second": {"HSE06": -0.7, "HISS": -1.1, "r²SCAN": -1.4, "RPBE": -0.9}, "spread_in_decades": 0.7, "rate_over_that_with_D_for_every_moving_H": 1.3}}, "electrons_in_HSE06": {"gap of monolayer WSe₂, eV": 1.75, "start": {"iao_charges": {"H221": 0.37, "H222": 0.06, "H223": 0.03, "O161": -0.87}}, "top": {"iao_charges": {"H221": 0.4, "H222": 0.43, "H223": -0.31, "O161": -0.65}, "localised orbitals over the valence edge of monolayer WSe₂": [{"eV": -1.38, "spin": "both", "filling": 1.0, "largest_shares": {"H223": 0.24, "W32": 0.04, "W29": 0.04}}]}, "end": {"iao_charges": {"H221": 0.03, "H222": 0.37, "H223": 0.06, "O161": -0.87}}}, "ends_in_HSE06": {"start": [{"atom": "H221", "bonds_angstrom": {"O161": 0.986}}, {"atom": "H222", "bonds_angstrom": {"H223": 0.754}}, {"atom": "H223", "bonds_angstrom": {"H222": 0.754}}, {"atom": "O161", "bonds_angstrom": {"H221": 0.986, "Al60": 1.748}, "bond_angles_degrees": [105.8]}], "end": [{"atom": "H221", "bonds_angstrom": {"H223": 0.754}}, {"atom": "H222", "bonds_angstrom": {"O161": 0.986}}, {"atom": "H223", "bonds_angstrom": {"H221": 0.754}}, {"atom": "O161", "bonds_angstrom": {"H222": 0.986, "Al60": 1.748}, "bond_angles_degrees": [105.9]}]}, "near_atoms_in_HSE06_angstrom": {"start": {"H223": [-0.28, -0.12, 0.27], "Al76": [-0.3, -0.23, -1.87], "H221": [1.86, 4.09, -0.03], "O179": [1.4, -0.68, -1.96], "O139": [-1.97, 0.44, -1.38], "H222": [0.44, -0.27, 0.11], "O186": [0.43, 1.48, -2.03], "O161": [1.67, 3.14, -0.19], "O206": [-1.38, -1.94, -1.63], "Se19": [-1.44, 0.87, 2.56], "Se31": [1.86, 0.88, 2.57], "Se47": [0.22, -2.0, 2.55], "Al60": [0.43, 3.1, -1.42], "Se34": [0.2, 3.73, 2.58], "O153": [0.89, 4.45, -2.5], "H217": [3.3, 2.64, -0.06], "Al52": [1.12, -5.22, -1.78], "Se5": [3.49, 3.75, 2.61], "O162": [4.28, 2.42, -0.04], "O134": [1.95, -5.66, -0.29], "Al64": [2.66, 4.33, -3.12], "H220": [2.86, -5.34, -0.24], "H218": [4.72, 3.08, 0.51]}, "top, those over 0.1 Å from the start": {"H223": [0.0, 0.0, 0.0], "Al76": [-0.3, -0.25, -1.59], "H221": [0.88, 2.15, 0.67], "O179": [1.43, -0.57, -2.03], "O139": [-2.07, 0.47, -1.41], "H222": [2.01, 1.88, -0.31], "O186": [0.28, 1.55, -2.33], "O161": [1.35, 2.55, -0.08], "O206": [-1.48, -2.02, -1.54], "Se31": [1.8, 0.78, 2.59], "Al60": [0.27, 3.08, -1.54], "Se34": [0.13, 3.66, 2.6], "O153": [1.06, 4.43, -2.25], "H217": [4.37, 3.14, 0.42], "Al52": [1.19, -5.17, -1.68], "Se5": [3.44, 3.66, 2.58], "O162": [5.08, 2.63, -0.01], "O134": [2.05, -5.5, -0.21], "H220": [2.98, -5.26, -0.22], "H218": [5.87, 3.25, -0.09]}, "end, those over 0.1 Å from the start": {"H223": [0.44, -0.26, 0.11], "H221": [-0.28, -0.12, 0.27], "H222": [1.86, 4.09, -0.03]}}, "run_times": ["r²SCAN relaxation in our DFT code (220 atoms): 133 s on 16 vCPUs (AMD EPYC).", "r²SCAN single point with a search for lower states in our DFT code, 4 runs (220 to 222 atoms): 268 to 396 s each on 16 vCPUs (AMD EPYC, Intel Xeon).", "sketches of the reaction's routes from a model of springs: 4 s on 2 vCPUs (AMD EPYC).", "searches for saddles and their ends with a learned potential, and not DFT (222 atoms): 36 s on one shared H100.", "r²SCAN single point in our DFT code, 2 runs (222 atoms): 40 to 107 s each on 16 vCPUs (AMD EPYC, Intel Xeon).", "r²SCAN relaxation of a reaction's end in our DFT code, 4 runs (222 atoms): 159 to 317 s each on 16 vCPUs (AMD EPYC, Intel Xeon 6975P-C).", "r²SCAN elastic band in our DFT code (222 atoms): 3,541 s on 16 vCPUs (Intel Xeon).", "HSE06 relaxation in our DFT code (220 atoms): 34 s on one H200.", "HSE06 single point with a search for lower states in our DFT code (220 atoms): 45 s on one H200.", "HSE06 relaxation of a reaction's end in our DFT code, 2 runs (222 atoms): 755 to 901 s each on 16 vCPUs (Intel Xeon).", "HSE06 elastic band in our DFT code (222 atoms): 4,273 s on 32 vCPUs (AMD EPYC).", "HSE06 single point with a search for lower states in our DFT code, 3 runs (222 atoms): 40 to 41 s each on one H100.", "HISS single point with a search for lower states in our DFT code, 4 runs (220 to 222 atoms): 61 to 72 s each on one H100.", "RPBE single point with a search for lower states in our DFT code, 4 runs (220 to 222 atoms): 77 to 188 s each on 16 vCPUs (AMD EPYC).", "r²SCAN displacements of hydrogen in our DFT code, 3 runs (222 atoms): 335 to 665 s each on 16 vCPUs (AMD EPYC)."]}